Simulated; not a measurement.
{"formula": "AgBS2", "space_group": "C2/c", "property": "surface energy and band edges", "of": {"face": "(1 3 -1)", "termination": "S, with B at 0.24 Å beneath it as cut"}, "method": {"name": "r²SCAN+rVV10 on a slab, with HSE06 for the band edges that are marked so", "program": "dft", "known_error": "In our tests on ten faces, ionisation energies were on average 0.4 eV off in HSE06 and 0.8 in r²SCAN, and up to 1.1 and 1.7 too low (MgO), and seven faces' affinities 0.3 and 0.4 eV off on average, and up to 0.9 and 1.2; the surface energy is untested."}, "notes": ["The slab is bare and stoichiometric. A learned potential (PET-OMat) chose its cut and starting positions, from which r²SCAN+rVV10 relaxed it, with its middle held. A reconstruction may have been missed.", "The remaining notes are on the crystal's structure and ground state.", "r²SCAN+rVV10 puts Cu's and Ag's filled d levels too high, so such a compound's gap is typically 0.6 to 1.1 eV too narrow, and can close."], "caution": "The crystal's structure or ground state is in some doubt; see the notes after the results.", "values": {"surface_energy_J_per_m2": 0.32, "ionisation_energy_eV": 5.33, "electron_affinity_eV": 3.67, "ionisation_energy_hse06_eV": 5.74, "electron_affinity_hse06_eV": 3.34, "gap_at_face_eV": 1.66, "tensile_surface_stress_averaged_over_directions_N_per_m": 0.3, "outer_atoms_move_out_from_slab_middle_A": {"S": -0.06}}, "structure": {"cell": {"a": 7.74, "b": 8.542, "c": 5.174, "beta": 120.53}, "sites": [["Ag", "4e", 0, 0.086, 0.25], ["B", "4e", 0, 0.4944, 0.25], ["S", "8f", 0.1495, 0.3806, 0.6196]], "relaxed_in": "r²SCAN+rVV10", "starting_structure": "a calculated one from the Alexandria database", "slab": {"atoms": 64, "thickness_A": 19.9, "surface_cell": {"a": 6.78, "b": 8.96, "gamma": 102.7}}}, "ground_state": {"method": "r²SCAN+rVV10", "program": "dft", "energy_above_hull_meV_per_atom": 58, "magnetic_order": "none"}, "notes_on_the_results": {"notes": ["The cut breaks 6.7 Ag–S (3.01 Å) and 3.4 B–S (1.93 Å) bonds per nm², besides 1.7 Ag–Ag (2.98 Å) contacts, for the two new faces together.", "The remaining notes are on the crystal's structure and ground state.", "The crystal's relaxation moved far from the starting structure.", "The crystal's strongest bonds, judged by their lengths, formed layers before its relaxation, and now form a three-dimensional network.", "The crystal lies 58 meV per atom above another structure of this formula, one from our own calculations in space group Ima2."]}, "run_times": {"this_property": ["The learned potential PET-OMat, first guess at the structure, which DFT may not use (8 atoms): 14 s on 4 vCPUs (AMD EPYC).", "The learned potential PET-OMat, screening and relaxations of candidate slabs, 3 runs (at most 128 atoms): from 31 s (1 face) to 2.2 min (13 faces) on 16 vCPUs, summing to 4.1 min.", "r²SCAN+rVV10 relaxation in a fixed cell, 8 runs (cell with vacuum): from 12 s (40 atoms, 9 k-points, 4 steps) to 58 s (40 atoms, 9 k-points, 7 steps) on 16 vCPUs, summing to 3.7 min.", "r²SCAN+rVV10 single point, 7 runs: from 13 s (8 atoms, 72 k-points) to 37 s (24 atoms, 12 k-points, cell with vacuum) on 4 vCPUs (Intel Xeon), summing to 2.5 min.", "r²SCAN+rVV10 single point, 8 runs (cell with vacuum): from 6 s (24 atoms, 12 k-points) to 33 s (64 atoms, 9 k-points) on 16 vCPUs, summing to 2.3 min.", "r²SCAN+rVV10 single point with band energies, 4 runs (cell with vacuum): from 48 s (40 atoms, 12 k-points, bands at 29 k-points) to 93 s (64 atoms, 9 k-points, bands at 20 k-points) on 16 vCPUs (Intel Xeon), summing to 4.7 min.", "r²SCAN+rVV10 single point with band energies, 2 runs (8 atoms, bands at 1 k-point): 7 s (48 k-points) and 8 s (75 k-points) on 4 vCPUs (Intel Xeon).", "HSE06 single point with band energies (8 atoms, 75 k-points, bands at 4 k-points): 19 s on 16 vCPUs (Intel Xeon).", "HSE06 single point, 4 runs (cell with vacuum): from 30 s (24 atoms, 6 k-points) to 48 s (40 atoms, 4 k-points) on 16 vCPUs (Intel Xeon), summing to 2.4 min.", "Together these used 4.9 vCPU-hours.", "These runs were for 4 cuts of its faces together."]}}